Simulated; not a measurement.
{"formula": "La4CoCu3", "space_group": "Pmm2", "property": "electric field gradients and quadrupole couplings", "method": {"name": "r²SCAN", "program": "dft", "known_error": "In our tests on 74 crystals, none a known magnet or with a U, 83 quadrupole couplings lay typically 10% from the measured ones, but small ones can be far off, and in four salts with nearly degenerate d orbitals Fe's Mössbauer splittings were mostly 1.6 to 3 times too large."}, "notes": ["The gradients are for atoms at rest. Vzz is the tensor's principal value of largest size. A coupling is the size of eQVzz/h, for the isotope's tabulated quadrupole moment Q (Stone, IAEA, INDC(NDS)-0833, 2021). A site's number counts its element's sites in the structure's order.", "The remaining notes are on the crystal's structure and ground state.", "r²SCAN puts the magnetic metals Cr, Fe and Co too low in energy beside many of their compounds, so one that has been made can seem unstable, most of all where that element is among its competing phases.", "r²SCAN can give a metal moments that are too large, or that the real one lacks, and can choose the wrong order."], "caution": "Some of these results are doubtful; see the notes after them.", "values": {"sites": {"La1": {"Vzz_1e21_V_per_m2": -7.49, "asymmetry": 0.37, "isotope": "139La", "quadrupole_coupling_size_MHz": 37.3, "highest_NQR_line_MHz": 7.89}, "La2": {"Vzz_1e21_V_per_m2": -5.54, "asymmetry": 0.28, "isotope": "139La", "quadrupole_coupling_size_MHz": 27.6, "highest_NQR_line_MHz": 5.86}, "La3": {"Vzz_1e21_V_per_m2": -5.68, "asymmetry": 0.47, "isotope": "139La", "quadrupole_coupling_size_MHz": 28.3, "highest_NQR_line_MHz": 5.93}, "La4": {"Vzz_1e21_V_per_m2": 8.04, "asymmetry": 0.18, "isotope": "139La", "quadrupole_coupling_size_MHz": 40.0, "highest_NQR_line_MHz": 8.55}, "Co": {"Vzz_1e21_V_per_m2": 5.58, "asymmetry": 0.3, "isotope": "59Co", "quadrupole_coupling_size_MHz": 56.6, "highest_NQR_line_MHz": 12.0}, "Cu1": {"Vzz_1e21_V_per_m2": -4.8, "asymmetry": 0.68, "Vzz_axis": "along b", "isotope": "63Cu", "quadrupole_coupling_size_MHz": 25.5, "highest_NQR_line_MHz": 13.7}, "Cu2": {"Vzz_1e21_V_per_m2": -4.6, "asymmetry": 0.79, "Vzz_axis": "along b", "isotope": "63Cu", "quadrupole_coupling_size_MHz": 24.5, "highest_NQR_line_MHz": 13.4}, "Cu3": {"Vzz_1e21_V_per_m2": -5.11, "asymmetry": 0.48, "Vzz_axis": "along b", "isotope": "63Cu", "quadrupole_coupling_size_MHz": 27.2, "highest_NQR_line_MHz": 14.1}}}, "structure": {"cell": {"a": 3.929, "b": 4.6, "c": 10.832}, "sites": [["La", "1a", 0, 0, 0], ["La", "1b", 0, 0.5, 0.29], ["La", "1c", 0.5, 0, 0.5214], ["La", "1d", 0.5, 0.5, 0.7904], ["Co", "1a", 0, 0, 0.7297], ["Cu", "1b", 0, 0.5, 0.5874], ["Cu", "1c", 0.5, 0, 0.2098], ["Cu", "1d", 0.5, 0.5, 0.0859]], "relaxed_in": "r²SCAN", "starting_structure": "a calculated one from the Alexandria database"}, "ground_state": {"method": "r²SCAN", "program": "dft", "energy_above_hull_meV_per_atom": 55, "magnetic_order": "ferrimagnetic"}, "notes_on_the_results": {"notes": ["At Cu1, a coarser mesh of k-points changes the gradient by 5%.", "By Löwdin's projections, Cu1's d orbitals hold 9.69 electrons, and dxy + dx²−y² − (dxz + dyz)/2 − dz² is 0.00, with z along the axis of Vzz; Cu2's d orbitals hold 9.70 electrons, and dxy + dx²−y² − (dxz + dyz)/2 − dz² is 0.00, with z along the axis of Vzz; Cu3's d orbitals hold 9.69 electrons, and dxy + dx²−y² − (dxz + dyz)/2 − dz² is 0.00, with z along the axis of Vzz. These counts move charge from anions to cations, so they compare only between sites with like neighbours, and to about 0.03 electron. A positive imbalance makes Vzz more positive, but uneven p orbitals, which aren't counted, often outweigh it.", "At La1, La2, La3, La4 and Co, a coarser mesh of k-points may change the gradient by up to a quarter, or by 0.04 × 10²¹ V/m² where it is small.", "The gradients are those of the magnetic state, whose order, uneven filling of the orbitals or slight distortion can give a site a gradient or an asymmetry that the structure's symmetry forbids. Where it makes a site's atoms differ, the largest is given. Vzz runs from −4.60 to −4.38 at Cu2, from −7.49 to −7.25 at La1, from −5.68 to −5.46 at La3 and from +5.33 to +5.58 at Co. An NQR line leaves out the hyperfine field of that order, which would split it.", "The remaining notes are on the crystal's structure and ground state.", "Against the structure on which the magnetic orders were first compared, the lowest one's relaxation shifts atoms by up to 0.07 Å."]}, "run_times": {"this_property": ["r²SCAN single point with electric field gradients, 3 runs (16 atoms, spin-polarised): from 16 min (480 k-points) to 22 min (216 k-points) on 16 vCPUs (AMD EPYC), summing to 55 min.", "r²SCAN single point with electric field gradients, 2 runs (16 atoms, 480 k-points, spin-polarised): 17 to 22 min each on 32 vCPUs (AMD EPYC).", "r²SCAN single point with electric field gradients, with its SCF unconverged (16 atoms, 480 k-points, spin-polarised): 16 min on 16 vCPUs (AMD EPYC).", "r²SCAN single point (16 atoms, 240 k-points, spin-polarised): 36 min on 16 vCPUs (AMD EPYC).", "Together these used 49 vCPU-hours."]}}